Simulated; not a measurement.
{"formula": "Y2CoAgC", "space_group": "P4/mmm", "property": "plasma frequency and Fermi velocity", "method": {"name": "r²SCAN", "program": "The DFT code and BoltzTraP2 26.3.1", "known_error": "In our tests on 28 metals, its plasma frequencies missed the measured ones by 13% in the median and were mostly too high, most of all in the magnets Fe and FeSn, at 1.7 and 2.6 times the measured."}, "notes": ["BoltzTraP2 interpolated the bands from 1810 irreducible k-points. The sums over the Fermi surface are at 300 K, without spin–orbit coupling. The plasma frequency is Drude's, unscreened. All electrons are taken to have one mean free path λ, which isn't calculated. Correlations that make electrons heavier are left out.", "These are the figures of the magnetic order that is given, and can change much with that order.", "The remaining notes are on the crystal's structure and ground state.", "r²SCAN can give a metal moments that are too large, or that the real one lacks, and can choose the wrong order."], "structure": {"cell": {"a": 5.019, "c": 3.637}, "sites": [["Y", "2e", 0, 0.5, 0.5], ["Co", "1a", 0, 0, 0], ["Ag", "1c", 0.5, 0.5, 0], ["C", "1b", 0, 0, 0.5]], "relaxed_in": "r²SCAN", "starting_structure": "a calculated one from the Open Quantum Materials Database"}, "values": {"plasma_frequency_eV": 3.12, "rms_fermi_velocity_1e5_m_per_s": 4.02, "resistivity_times_mean_free_path_1e-16_ohm_m2": 21.5, "lowest_plasma_frequency_eV": 3.0, "highest_plasma_frequency_eV": 3.35, "resistivity_times_mean_free_path_along_best_axis_1e-16_ohm_m2": 20.3, "resistivity_times_mean_free_path_along_worst_axis_1e-16_ohm_m2": 22.2}, "ground_state": {"method": "r²SCAN", "program": "dft", "energy_above_hull_meV_per_atom": 0, "magnetic_order": "antiferromagnetic"}, "notes_on_the_results": {"notes": ["The plasma frequency is 3.00 eV in the ab plane and 3.35 along c, with a root mean square of 3.12. On their own k-mesh, these sums have 0.42 states per eV and atom at the Fermi level.", "The resistivity times λ is 22.2 × 10⁻¹⁶ Ω m² in the ab plane and 20.3 along c, with a harmonic mean of 21.5."]}, "run_times": {"this_property": ["r²SCAN single point with band energies, 11 runs (10 atoms, 490 k-points, spin-polarised): from 21 s (bands at 50 k-points) to 38 s (bands at 603 k-points) on 16 vCPUs (AMD EPYC), summing to 5.4 min.", "BoltzTraP2, band interpolation and Boltzmann transport, 5 runs (10 atoms, 10 bands): from 4 s (50 irreducible k-points) to 23 s (1,810 irreducible k-points) on 4 vCPUs (Intel Xeon), summing to 42 s.", "Together these used 89 vCPU-minutes."]}}